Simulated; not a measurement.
{"material": "amorphous Si₆₀Mg₄₀ oxynitride with 44% N", "family": "silicate glasses and oxynitrides", "design": {"base": "Si", "second": "Mg", "second_percent": 40, "third": null, "third_percent": 0, "fourth": null, "fourth_percent": 0, "nitrogen": 44}, "nominal_atomic_percent": {"Mg": 17.3, "N": 24.96, "O": 31.77, "Si": 25.96}, "method": "One cell of this glass, which learned potentials quenched from the melt and DFT then relaxed. One cell's values scatter about the glass's. Springs kept the hot anions from pairing. So fast a quench leaves more disorder than a real glass has, and the composition may really crystallise or unmix. VASP then calculated the cells in r²SCAN+rVV10 at one k-point, without spin. A cell counts as relaxed if no force is over 0.15 eV/Å. A learned potential proposes how the ions follow a strain or a field, and directions in which it slides are pinned. That can leave one cell's modulus a fifth too high. The moduli are Voigt's averages, an upper bound. Neighbours are counted within 1.32 times the cation's usual distance to its three nearest anions, and their means are over the cations. The mean bond length averages each kind of bond's median. The formation energy is from the elements' crystals and molecules, whose runs had their own cutoff and k-meshes, with no correction. The electrons' responses are plain r²SCAN's. The spectrum is of independent electrons on a finer mesh, with the empty bands raised by HSE06's shift. Tauc's line is fitted where α is 30,000 to 200,000 per cm, and no gap is given where it ends well below the cells' lowest transitions. The index is at 633 nm, from ε∞ in a finite field, with that spectrum's dispersion.", "check_against_measurements": {"summary": "Against measurements on dense films and bulk glasses of oxides and oxynitrides, this method's mean error, and its root-mean-square error in a change, were: density 1% low and 5% (45 cases); Young's modulus 18% low and 21% (29 cases); index 1% high and 3% (34 cases); dielectric constant κ 3% low and 37% (76 cases); Tauc gap 13% low and 23% (31 cases, and 1 with no value). Over amorphous materials of all sorts, they were 1% high and 2% for 50 bond lengths, and 1% high and 13% for 53 coordination numbers. No formation energy or thermal conductivity was compared.", "properties": {"density": {"bar": "met", "least_change_taken_as_resolved": "12%"}, "Young's modulus": {"bar": "missed, with an error in a change of 21% (23% among films), against a bar of 11% and 64% for predicting no change", "least_change_taken_as_resolved": "26%"}, "refractive index": {"bar": "missed, with an error in a change of 4.1% among films, against a bar of 3.5% and 19% for predicting no change", "least_change_taken_as_resolved": "7%"}, "dielectric constant κ": {"bar": "missed, with an error in a change of 37% (45% among films), against a bar of 15% and 90% for predicting no change", "least_change_taken_as_resolved": "45%"}, "Tauc gap": {"bar": "missed, with an error in a change of 23%, against a bar of 9% and 39% for predicting no change", "least_change_taken_as_resolved": "26%"}, "mean bond length": {"bar": "missed, with an error in a change of 2.7% among films, against a bar of 2% and 22% for predicting no change", "least_change_taken_as_resolved": "4%"}, "mean coordination number": {"bar": "missed, with an error in a change of 13% (15% among films), against a bar of 10% and 69% for predicting no change", "least_change_taken_as_resolved": "17%"}}}, "atoms_in_the_cell": {"Mg": 18, "N": 26, "O": 33, "Si": 27}, "density_g_per_cm3": 2.861, "youngs_modulus_gpa": 156.516, "mean_coordination": 4.311, "mean_bond_length_angstrom": 1.863, "formation_energy_ev_per_atom": -2.129, "static_dielectric_constant": 7.869, "refractive_index": 1.781, "tauc_gap_ev": 4.954, "bulk_modulus_gpa": 99.569, "shear_modulus_gpa": 63.213, "electronic_dielectric_constant": 3.102, "hse06_gap_between_levels_at_gamma_ev": 4.25, "failures": [], "structure_from_the_learned_potential": {"cubic_cell_side_angstrom": 10.669, "positions_angstrom": {"Mg": [[2.851, 4.829, 6.252], [4.18, 1.931, 3.468], [4.318, 6.992, 8.519], [10.229, 2.389, 2.475], [2.285, 7.627, 0.376], [4.566, 4.189, 9.097], [5.449, 7.918, 1.425], [6.225, 4.906, 4.632], [6.884, 2.244, 3.598], [3.67, 9.486, 7.51], [2.152, 2.063, 8.434], [6.962, 10.222, 8.551], [7.884, 6.303, 2.414], [0.775, 2.283, 5.487], [10.158, 0.968, 8.315], [1.222, 6.9, 7.532], [1.487, 10.291, 3.618], [8.899, 6.58, 5.472]], "N": [[3.077, 8.438, 9.267], [8.644, 8.046, 3.897], [3.483, 7.473, 4.447], [8.592, 4.223, 8.349], [0.867, 8.306, 3.691], [5.212, 1.779, 5.397], [6.221, 3.543, 7.822], [1.347, 5.851, 0.3], [9.666, 9.192, 1.53], [0.368, 2.551, 7.429], [9.966, 0.743, 10.433], [4.51, 4.092, 0.511], [7.297, 10.569, 0.239], [7.567, 2.642, 10.386], [9.656, 4.349, 0.46], [1.678, 9.915, 0.407], [2.974, 5.476, 8.43], [8.1, 1.203, 8.463], [5.404, 6.159, 2.71], [1.773, 0.046, 8.15], [0.307, 5.046, 8.619], [7.102, 4.897, 1.245], [1.851, 8.637, 6.377], [6.409, 6.233, 8.837], [7.221, 7.819, 0.444], [6.83, 9.437, 2.431]], "O": [[10.006, 6.598, 2.081], [8.353, 2.588, 2.201], [7.531, 3.247, 5.124], [8.56, 5.22, 3.931], [2.149, 3.403, 10.066], [9.874, 7.318, 7.031], [7.022, 10.369, 5.02], [4.668, 9.984, 0.835], [1.173, 0.415, 5.39], [0.384, 0.673, 2.324], [3.748, 2.788, 7.623], [2.155, 3.452, 4.685], [0.31, 8.551, 9.085], [8.155, 8.624, 8.623], [0.554, 4.234, 2.519], [5.449, 3.622, 3.14], [9.801, 4.629, 6.029], [4.434, 9.855, 5.24], [5.497, 10.538, 7.409], [2.72, 2.946, 2.217], [4.689, 7.875, 6.885], [4.715, 4.433, 5.842], [10.086, 9.96, 7.149], [9.985, 2.728, 4.347], [3.553, 7.679, 1.748], [5.712, 1.246, 2.368], [1.513, 6.165, 5.665], [3.349, 1.435, 0.253], [7.241, 5.769, 6.241], [3.074, 0.278, 2.684], [9.046, 6.57, 9.673], [2.726, 5.475, 2.986], [6.16, 7.962, 4.685]], "Si": [[9.56, 5.065, 9.587], [8.952, 3.889, 4.776], [2.04, 4.074, 3.214], [7.536, 2.793, 8.677], [7.253, 9.011, 4.053], [3.243, 3.035, 0.641], [3.149, 0.025, 1.098], [9.719, 8.565, 7.993], [4.694, 8.217, 5.333], [8.097, 3.642, 0.981], [0.122, 5.349, 1.332], [1.765, 9.457, 9.344], [5.548, 4.635, 1.814], [1.087, 10.083, 6.658], [7.041, 5.134, 7.682], [6.041, 10.663, 1.489], [1.795, 5.012, 9.545], [10.226, 3.984, 7.469], [7.56, 7.216, 9.597], [8.332, 1.111, 10.24], [4.999, 2.998, 6.574], [10.061, 8.097, 2.91], [1.812, 7.634, 4.976], [3.814, 6.672, 2.992], [7.989, 9.172, 1.107], [0.054, 10.496, 0.971], [5.609, 0.209, 5.808]]}}, "structure_relaxed_by_dft": {"cubic_cell_side_angstrom": 10.661, "positions_angstrom": {"Mg": [[2.855, 4.835, 6.243], [4.166, 1.936, 3.47], [4.322, 6.99, 8.526], [10.222, 2.387, 2.478], [2.283, 7.617, 0.382], [4.57, 4.183, 9.081], [5.437, 7.932, 1.414], [6.21, 4.911, 4.627], [6.872, 2.26, 3.573], [3.664, 9.48, 7.508], [2.151, 2.058, 8.423], [6.947, 10.222, 8.547], [7.866, 6.308, 2.416], [0.788, 2.276, 5.481], [10.161, 0.966, 8.311], [1.202, 6.891, 7.52], [1.495, 10.285, 3.623], [8.902, 6.573, 5.463]], "N": [[3.08, 8.436, 9.271], [8.64, 8.034, 3.887], [3.483, 7.452, 4.458], [8.589, 4.219, 8.344], [0.874, 8.297, 3.682], [5.198, 1.778, 5.385], [6.222, 3.539, 7.806], [1.348, 5.841, 0.299], [9.661, 9.189, 1.534], [0.374, 2.556, 7.424], [9.966, 0.739, 10.421], [4.5, 4.097, 0.504], [7.293, 10.561, 0.243], [7.564, 2.637, 10.37], [9.66, 4.34, 0.456], [1.676, 9.915, 0.416], [2.977, 5.468, 8.416], [8.106, 1.196, 8.448], [5.405, 6.168, 2.699], [1.757, 0.045, 8.147], [0.312, 5.056, 8.603], [7.1, 4.887, 1.248], [1.839, 8.619, 6.376], [6.406, 6.228, 8.828], [7.222, 7.799, 0.455], [6.827, 9.434, 2.434]], "O": [[9.997, 6.59, 2.08], [8.348, 2.578, 2.193], [7.521, 3.244, 5.109], [8.564, 5.219, 3.921], [2.139, 3.394, 10.054], [9.853, 7.312, 7.028], [7.015, 10.349, 5.034], [4.667, 9.972, 0.838], [1.178, 0.41, 5.387], [0.384, 0.673, 2.333], [3.752, 2.777, 7.627], [2.173, 3.443, 4.678], [0.308, 8.547, 9.082], [8.149, 8.63, 8.635], [0.549, 4.238, 2.531], [5.425, 3.631, 3.141], [9.787, 4.633, 6.026], [4.422, 9.844, 5.238], [5.481, 10.539, 7.407], [2.708, 2.946, 2.205], [4.681, 7.869, 6.891], [4.712, 4.435, 5.845], [10.073, 9.951, 7.139], [9.988, 2.728, 4.345], [3.541, 7.689, 1.756], [5.698, 1.254, 2.366], [1.495, 6.149, 5.657], [3.361, 1.43, 0.252], [7.242, 5.761, 6.228], [3.075, 0.281, 2.689], [9.041, 6.568, 9.659], [2.726, 5.476, 2.976], [6.155, 7.951, 4.683]], "Si": [[9.56, 5.064, 9.582], [8.947, 3.887, 4.77], [2.043, 4.077, 3.209], [7.536, 2.785, 8.663], [7.25, 8.999, 4.056], [3.241, 3.03, 0.63], [3.15, 0.021, 1.1], [9.706, 8.561, 7.993], [4.69, 8.204, 5.337], [8.092, 3.634, 0.97], [0.122, 5.346, 1.332], [1.765, 9.458, 9.346], [5.54, 4.638, 1.808], [1.083, 10.07, 6.654], [7.036, 5.134, 7.671], [6.042, 0.0, 1.494], [1.799, 5.008, 9.536], [10.222, 3.986, 7.463], [7.552, 7.208, 9.596], [8.332, 1.106, 10.23], [4.995, 2.992, 6.568], [10.06, 8.093, 2.904], [1.809, 7.621, 4.972], [3.817, 6.675, 2.995], [7.985, 9.161, 1.109], [0.054, 10.49, 0.975], [5.597, 0.209, 5.801]]}}, "run_times": ["melt and quench on the learned potential PET-MAD-S 1.6 (with VASP's single points, to correct its pressure), 6 runs (97 to 104 atoms): 6,224 to 9,276 s each on 4 vCPUs (AMD EPYC).", "r²SCAN+rVV10 relaxation in VASP, 6 runs (97 to 104 atoms): 316 to 969 s each on 16 vCPUs (AMD EPYC).", "r²SCAN response to a field in VASP, 4 runs (97 to 104 atoms): 588 to 2,348 s each on 16 vCPUs (AMD EPYC).", "r²SCAN+rVV10 force constants in VASP, 4 runs (97 to 104 atoms): 449 to 1,016 s each on 16 vCPUs (AMD EPYC, Intel Xeon).", "r²SCAN+rVV10 elastic constants in VASP, 6 runs (97 to 104 atoms): 409 to 961 s each on 16 vCPUs (AMD EPYC).", "HSE06 levels in VASP, 4 runs (97 to 104 atoms): 154 to 231 s each on 16 vCPUs (AMD EPYC).", "r²SCAN optical spectrum in VASP, 4 runs (97 to 104 atoms): 314 to 668 s each on 16 vCPUs (AMD EPYC, Intel Xeon)."]}